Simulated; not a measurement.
{"formula": "KLi2SrH5", "space_group": "P4/mmm", "property": "band gap", "method": {"name": "HSE06, without phonons or spin–orbit coupling, but for the values that name the coupling", "program": "dft", "known_error": "In our tests on 150 semiconductors to which it gave 1 to 4 eV, HSE06 missed the measured gap by 0.3 eV on average, and was up to about 1 eV too narrow in ionic ones."}, "structure": {"cell": {"a": 3.999, "c": 7.779}, "sites": [["K", "1a", 0, 0, 0], ["Li", "2h", 0.5, 0.5, 0.2334], ["Sr", "1b", 0, 0, 0.5], ["H", "1c", 0.5, 0.5, 0], ["H", "4i", 0, 0.5, 0.3048]], "relaxed_in": "r²SCAN", "starting_structure": "a calculated one from the Alexandria database"}, "values": {"band_gap_eV": 1.67, "gap_type": "indirect", "valence_top_at": "Γ", "conduction_bottom_at": "A", "least_direct_gap_eV": 2.91, "least_direct_gap_at": "Z", "band_gap_with_spin_orbit_eV": 1.67}, "ground_state": {"method": "r²SCAN", "program": "dft", "energy_above_hull_meV_per_atom": 38, "band_gap_eV": 1.16, "magnetic_order": "none"}, "notes_on_the_results": {"notes": ["Spin–orbit coupling doesn't change the gap in r²SCAN on this structure, and so is taken not to change HSE06's."]}, "run_times": {"this_property": ["HSE06 single point (9 atoms, 128 k-points): 25 s on 16 vCPUs (Intel Xeon).", "r²SCAN+SOC single point with band energies (9 atoms, 64 k-points, with a search for the band edges over many further k-points): 5 s on 16 vCPUs (Intel Xeon).", "Together these used 8.0 vCPU-minutes.", "Of these, the runs added for a study of the band edges with spin–orbit coupling (methods run: r²SCAN+SOC) used 80 vCPU-seconds.", "A calculation may also rest on runs that weren't added for it."]}}